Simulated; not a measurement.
{"fragment": "CHC", "formula": "C2H", "covered_by": "Si*, 20 in the cell, or 19.1 a nm²", "face": "δ-Ni₂Si(100)", "about": "Part of a network of reactions for the thermal atomic layer deposition of Ni2Si on itself. The slab was cut from the crystal at rev-vdW-DF2's lattice (a = 5.016, b = 3.715, c = 7.040 Å), and is 6.9 Å thick, with its lowest 44% of atoms held and Ni outermost. In rev-vdW-DF2 it had the lowest surface energy, by only 1 to 3%, of 57 endings of 9 low-index faces that aren't polar, each in its smallest cell, at chemical potentials midway between those of the film's equilibria with its two neighbouring solids. In rev-vdW-DF2's tests of this slab with Cl, CO and an adatom, a finer k-mesh than the energies' moved an energy of adsorption by up to 0.007 eV (0.5%), a wider cell (where the site was the same) by 0.009 eV (0.7%), and more held layers by 0.07 eV (5.0%), where the percentages are of those energies' mean size. The film is taken to be this form of the crystal, though it may grow in another, or be amorphous.", "method": "Plane-wave PAW DFT in our DFT code. rev-vdW-DF2 made the structures and vibrations, from starts that learned potentials proposed, and r²SCAN+rVV10, optB88-vdW and RPBE are single points on those structures. optB88-vdW is close kin to rev-vdW-DF2, so their agreement shows little. RPBE has no dispersion, so it binds large fragments too weakly, to the slab and to each other. A star marks what is adsorbed. Energies are electronic, with no zero-point energy unless they say so. PET-MAD ran with D3 dispersion. The slab is Ni48Si24, with its lowest 32 atoms held, in a cell of 1.05 nm² by 25 Å, with a dipole correction. Its k-mesh is 2×2 shifted for structures and 3×3 for energies, which are extrapolated from a Gaussian smearing of 0.2 eV. Each energy had a search for lower electronic states. rev-vdW-DF2's also tested for a magnet, and the other methods have spin only where it found one. In a bond or a structure the slab's atoms are marked (s) and the layer's (l), and z is from the slab's highest atom under the layer alone. Atoms count as bonded within 1.22 times the sum of their covalent radii plus 0.1 Å, and hollows of different stacking aren't told apart. Wavenumbers are with the slab held still, so by the reduced mass the stretch of a bond to one of its atoms is too low, by up to about half where that atom is much the lighter. The layer is held still too, so the stretch of a heavy atom's bond to one of its light atoms can be several times too low. The layer serves as the surface. Its atoms stay near their places in the lowest arrangement found in which all touch the slab, and none of the slab's moves by over about 1.8 Å. Each energy is taken against that layer alone. Whatever the equation names is added to the whole layer. Whether such a layer would form, or last at a process's temperature, isn't tested here.", "the_layer_alone_in_rev-vdW-DF2": {"copies_by_their_bonds": {"Si to 1 Ni": 7, "Si to 2 Ni": 4, "Si to 3 Ni and 2 Si": 3, "Si to 2 Ni and 1 Si": 2, "Si to 3 Ni and 3 Si": 2, "Si to 3 Ni": 1, "Si to 3 Ni and 1 Si": 1}, "contacts_of_bonding_length_between_copies": {"Si–Si": 38}, "it_rebuilds_the_face": "It moves atoms of the slab by up to about 1.0 Å."}, "known_errors": ["Against 9 binding energies of H, O and small molecules on Ru, Rh and Ir, derived from measurements, the mean absolute error was 0.33 eV (29% of the mean size) in rev-vdW-DF2, 0.49 (43%) in r²SCAN+rVV10, 0.33 (29%) in optB88-vdW and 0.29 (25%) in RPBE. In rev-vdW-DF2, all of them were too strong. RPBE's error is mostly that of NH₃ and two alkanes, which it binds too weakly or not at all. In rev-vdW-DF2, 7 differences between them of over 0.2 eV (0.61 on average) were 25% off, and 100% had the right sign. So rev-vdW-DF2 missed our pass mark (0.2 eV and 25%, with differences under 50% off and 85% right in sign). Trends between faces are barely tested. No measured case had a halogen, a precursor or a large ligand, or was on Mo or a compound.", "That check is of clean faces. Among spectators only two values were checked, water's binding among O on Ru and CO's barrier to burning among O on Rh (with 0.44 of a layer, against the measured 0.5), and the mean absolute error was 0.18 eV (20% of the mean size) in rev-vdW-DF2, 0.33 (37%) in r²SCAN+rVV10, 0.18 (21%) in optB88-vdW and 0.27 (30%) in RPBE. These are too few for a pass.", "A lower arrangement may exist. A fragment that is no step's reactant has seldom had such a start.", "Of 161 random states and tops on covered faces, a search twice as long from another seed found one lower by over 0.1 eV for 29 (18%), by 1.12 eV at most, and only a higher one for 25. It found one for 1 of the 2 that had none.", "In 14 random cases with no spin in the narrower cells, VASP's r²SCAN+rVV10 gave the saddles' heights over their two ends within 0.008 eV of this program's on average (1.0% of their mean size), and 0.04 eV at worst."], "search": "The learned potential PET-MAD relaxed 40 starts, and then 16 changes to the lowest. Another learned potential relaxed the lowest again, with more starts. DFT relaxed 5 of the proposed structures.", "reaction": "2 CH4(g) → CHC* + 3.5 H2(g)", "its_energy_eV": {"covered": {"r²SCAN+rVV10": 3.21, "optB88-vdW": 2.48, "RPBE": 3.33, "signs": "agree"}, "clean": {"rev-vdW-DF2": 3.24, "r²SCAN+rVV10": 3.48, "optB88-vdW": 3.25, "RPBE": 3.79}}, "rise_from_the_clean_face_eV": {"r²SCAN+rVV10": -0.27, "optB88-vdW": -0.77, "RPBE": -0.46, "signs": "agree"}, "in_rev-vdW-DF2": {"bonded": "C to 3 Si; C to 2 Si", "bonded_on_the_clean_face": "C to 2 Ni; C to 1 Ni", "bonds_to_the_slab_Å": {"C1–Si(l)": [1.91, 1.92, 1.98], "C2–Si(l)": [1.93, 2.02]}, "own_bonds_Å": {"C1–C2": 1.51, "C2–H3": 1.1}, "bader_charge_e": -2.9, "bader_charges_e": {"C1": -1.82, "C2": -1.12, "H3": 0.04}, "work_function_eV": {"the_layer_alone": 4.57, "with_it": 4.48}, "wavenumbers_cm-1": "424 445 540 559 660 902 982 1069 2935", "structure_Å": "C1 0.00 0.00 2.77; C2 0.74 -1.30 3.01; H3 0.97 -1.50 4.07; Si(l) -0.05 0.18 0.87; Si(l) -1.98 0.05 2.74; Si(l) 0.58 1.78 3.21; Si(l) -0.25 -2.66 2.07; Si(l) 2.49 -1.03 2.04"}, "doubts": ["Some of these results are doubtful; see the notes after them."], "notes_on_the_results": {"doubts": ["CHC* moves an atom of the slab or the layer by 1.08 Å, so it doesn't simply lie on the face as that was cut.", "In rev-vdW-DF2 4 of 5 starts of CHC* didn't stay as they were. The lowest of those moved an atom of the surface by 1.9 Å, 0.62 eV below the given state, which may be short-lived."]}, "run_times": ["a search for a fragment's layers with the learned potential PET-MAD (97 atoms): 3,870 s on 16 vCPUs (AMD EPYC).", "anneals by molecular dynamics, and relaxations with a learned potential, and not DFT (92 atoms): 130 s on one shared H100.", "relaxations with a learned potential, and not DFT, 2 runs (92 to 95 atoms): 2 to 37 s each on one shared H100.", "rev-vdW-DF2 relaxation of a slab in our DFT code, 10 runs (92 to 95 atoms): 79 to 228 s each on 16 vCPUs (AMD EPYC, Intel Xeon).", "rev-vdW-DF2 single point on a slab in our DFT code, with a search for lower electronic states, 4 runs (92 to 95 atoms): 36 to 541 s each on 16 vCPUs (AMD EPYC, Intel Xeon).", "a search for a fragment's poses with the learned potential PET-MAD (95 atoms): 343 s on 16 vCPUs (AMD EPYC).", "r²SCAN+rVV10 single point on a slab in our DFT code, with a search for lower electronic states, 2 runs (92 to 95 atoms): 259 to 317 s each on 16 vCPUs (AMD EPYC, Intel Xeon).", "optB88-vdW single point on a slab in our DFT code, with a search for lower electronic states, 2 runs (92 to 95 atoms): 49 to 65 s each on 16 vCPUs (AMD EPYC, Intel Xeon).", "RPBE single point on a slab in our DFT code, with a search for lower electronic states, 2 runs (92 to 95 atoms): 32 to 60 s each on 16 vCPUs (AMD EPYC).", "rev-vdW-DF2 force constants of an adsorbate by finite differences in our DFT code (95 atoms): 500 s on 16 vCPUs (Intel Xeon)."]}